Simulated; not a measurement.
{"property": "how strain changes a hop's barrier", "host": "polar orthorhombic HfO2", "formula": "HfO2", "defect": "an interstitial K", "symbol": "K_i", "method": "Plane-wave PAW DFT, in a supercell of 144 sites with one k-point away from Γ, Gaussian smearing of 0.01 eV and no symmetry, at 0 K and without vibrations, dispersion or spin–orbit coupling. The starts are the lowest form and the highest saddle of the lowest path for long-range travel that a search with elastic bands had found in r²SCAN, without strain and with an older build. r²SCAN relaxed the atoms to 0.005 eV/Å without strain, and to 0.01 at each strain of the series. The saddle, to twice those forces, came from a minimum-mode search that tested its curvature and order once but not its ends, and was mostly followed by relaxations across that mode and our own Newton steps along it. HSE06 and PBEsol each moved the atoms again, without strain. Each method has its own lattice and elastic constants, and its cutoff's middle is 570 eV in r²SCAN, 510 eV in HSE06 and 510 eV in PBEsol. Each relaxed cell was searched for lower electronic states. A strained one starts from the unstrained structure and magnetic order, so another form may come lower under strain. Dipoles come from the stress less the perfect supercell's, averaged over the defect's own symmetry. Charged formation energies have Kumagai and Oba's correction, with r²SCAN's static permittivity and its slope in the strain. Their dipoles take the band edge's own slope, in place of the program's estimated offset. A barrier is a plain difference of energies.", "known_error": "This kind missed its check against measurements. The main methods missed five measured migration volumes, all small, by 93% of their mean size on average. Only one was in a host with a gap, germanium, where r²SCAN has the right sign but over twice the size. No saddle's anisotropy was checked. A migration volume can depend on the supercell's size, mostly in oxides and Ge. In r²SCAN a larger supercell changed 13 of 77 migration volumes by over 10% and 0.5 Å³, with a median of 19% among those. Ten of them were among the 32 in oxides, and two among the five in Ge.", "definitions": "Strain and stress are positive in tension. The conventional cell's a lies along x and its b in the plane of x and y, and tensors are listed as xx, yy, zz, yz, xz and xy. The elastic dipole is minus the formation energy's slope in the strain, with the atoms' chemical potentials fixed. The relaxation volume is that energy's slope in the pressure, where 1 Å³ is 6.24 meV/GPa. It's the crystal's change of volume at a fixed number of sites. An atom's listed neighbours are only its nearest, and may leave out bonds that are over about a tenth longer. A charged defect's values depend on where its electrons go, and have the Fermi level tied to the valence band's top unless they name the conduction band. Where a strain splits either edge, dipoles and slopes take its mean. The barrier is the saddle's energy over the lowest form's, which needn't lie beside it, and leaves out the defect's formation. The migration dipole is the saddle's less the mean over the lowest form's orientations, and a positive migration volume means that pressure raises the barrier. Under biaxial strain the crystal is a film on the named plane with a free face, and under uniaxial stress a bar along the named direction with free sides, both by linear elasticity.", "notes": ["Another form lay within 0.15 eV of the lowest, and could fall below it under strain.", "Another path's top lay within 0.15 eV of this saddle, and could come lower under strain.", "This charge needn't be the stable one at a given Fermi level.", "Without strain, one such path runs only along one line, or any equivalent one, and the search found none as low that spreads further."], "host_crystal": {"space_group": "Pca2_1", "a_b_c_Å": {"r²SCAN": [5.246, 5.03, 5.059], "HSE06": [5.245, 5.034, 5.061], "PBEsol": [5.228, 5.018, 5.042]}, "volume_per_atom_Å3": {"r²SCAN": 11.12, "HSE06": 11.14, "PBEsol": 11.02}, "bulk_modulus_GPa": {"r²SCAN": 223, "HSE06": 222, "PBEsol": 222}, "elastic_constants_in_r²SCAN_GPa": {"C11": 391, "C12": 149, "C13": 112, "C22": 419, "C23": 134, "C33": 411, "C44": 98, "C55": 94, "C66": 138}, "band_gap_eV": {"r²SCAN": 4.94, "HSE06": 6.09, "PBEsol": 4.34}, "gap_under_pressure_meV_per_GPa": {"r²SCAN": 11.1, "HSE06": 8.8, "PBEsol": 11.4}}, "lowest_form": {"charge": 1, "net_spin_μB": 0, "structure_in_r²SCAN": {"point_group_within_0.1_Å": "1", "in_words": "One K lies between the sites, with 4 O at 2.26 to 2.37 Å, 1 Hf at 2.48 Å, 4 O at 2.62 to 2.78 Å, 2 Hf at 2.65 to 2.67 Å and 2 Hf at 3.15 to 3.23 Å. One O lies between the sites, with 2 Hf at 2.05 to 2.11 Å, 1 Hf at 2.31 Å, 1 K at 2.37 Å and 1 O at 2.42 Å. A site of O, which in the perfect crystal has 3 neighbours at a mean 2.10 Å, is empty, with 2 Hf at 2.21 to 2.33 Å and 1 Hf at 2.51 Å from its middle. The host's other largest moves are Hf by 0.63 Å, O by 0.52 Å, O by 0.50 Å and O by 0.42 Å.", "nearest_atoms_Å": ["O 0.07 0.49 1.02", "K 0.02 -0.78 -0.98", "Hf 1.06 -1.30 1.22", "Hf -1.88 1.29 0.81", "O -1.12 -2.72 -0.77", "O 1.41 -0.21 -2.72", "Hf 0.36 1.30 3.16", "O -1.29 0.33 -2.56", "O -1.52 0.43 2.84", "Hf 0.53 1.57 -2.11", "O 1.38 -0.49 3.00", "O -2.57 -0.42 -0.04", "O 1.73 -2.71 -0.47", "O 2.47 -0.35 -0.03", "Hf -2.37 -1.47 -1.94", "O -0.62 -2.32 -3.11", "Hf 0.41 -3.80 -1.78", "Hf 3.08 -1.39 -1.84"]}, "Bader_charges_and_volumes_in_r²SCAN": "K +0.70 e and 11.9 Å³; O -1.35 e and 11.4 Å³; the perfect host's Hf +2.74 e and 9.8 Å³; the perfect host's O -1.37 e and 11.8 Å³", "elastic_dipole_eV": {"r²SCAN": [28.3, 20.5, 28.1, -6.8, 4.4, 0.0], "HSE06": [28.7, 20.6, 28.4, -7.2, 4.4, 0.1], "PBEsol": [26.4, 19.2, 26.1, -6.5, 3.9, -0.2]}, "relaxation_volume_Å3": {"r²SCAN": 18.7, "HSE06": 19.0, "PBEsol": 17.4}, "relaxation_volume_with_the_Fermi_level_at_the_conduction_band_Å3": {"r²SCAN": 20.4, "HSE06": 20.4, "PBEsol": 19.2}}, "saddle": {"charge": 1, "net_spin_μB": 0, "structure_in_r²SCAN": {"point_group_within_0.1_Å": "1", "in_words": "One K lies between the sites, with 6 O at 2.26 to 2.63 Å, 1 Hf at 2.45 Å, 1 Hf at 2.63 Å, 1 Hf at 2.79 Å and 1 Hf at 3.10 Å. One O lies between the sites, with 2 Hf at 2.05 to 2.12 Å, 1 K at 2.26 Å, 1 Hf at 2.29 Å and 1 O at 2.44 Å. A site of O, which in the perfect crystal has 3 neighbours at a mean 2.10 Å, is empty, with 1 Hf at 2.18 Å, 1 Hf at 2.54 Å and 1 Hf at 2.71 Å from its middle. The host's other largest moves are O by 0.84 Å, Hf by 0.71 Å, Hf by 0.69 Å and O by 0.66 Å.", "nearest_atoms_Å": ["O -0.18 0.04 1.09", "K 0.44 -0.03 -1.07", "Hf -1.19 -1.74 0.93", "Hf 1.83 0.70 1.24", "O 1.12 -0.55 -3.18", "Hf -0.76 0.92 3.13", "O 2.38 -0.78 -0.09", "O 0.18 2.36 -0.77", "O 1.19 0.13 3.12", "Hf -1.26 1.40 -2.11", "O -1.58 -0.53 -2.54", "Hf 1.96 -1.97 -2.00", "O 0.45 -2.61 -0.56"]}, "Bader_charges_and_volumes_in_r²SCAN": "K +0.72 e and 12.5 Å³; O -1.35 e and 11.5 Å³", "elastic_dipole_eV": {"r²SCAN": [25.8, 22.1, 38.4, -10.0, -0.1, -11.6], "HSE06": [26.0, 22.4, 38.7, -10.3, 0.0, -11.8], "PBEsol": [24.4, 21.3, 35.8, -9.9, -0.2, -11.2]}, "relaxation_volume_Å3": {"r²SCAN": 20.9, "HSE06": 21.2, "PBEsol": 19.9}, "relaxation_volume_with_the_Fermi_level_at_the_conduction_band_Å3": {"r²SCAN": 22.7, "HSE06": 22.6, "PBEsol": 21.8}}, "hop": {"largest_moves_between_its_ends": "K by (-2.1, -1.8, 0.5) Å and O by (-0.2, 0.1, 1.0) Å", "barrier_eV": {"r²SCAN": 1.67, "HSE06": 1.65, "PBEsol": 1.52}, "migration_dipole_eV": {"r²SCAN": [-2.6, 1.6, 10.3, -10.0, -0.1, -11.6], "HSE06": [-2.7, 1.8, 10.2, -10.3, 0.0, -11.8], "PBEsol": [-1.9, 2.1, 9.7, -9.9, -0.2, -11.2]}, "migration_volume_Å3": {"r²SCAN": 2.3, "HSE06": 2.2, "PBEsol": 2.5}, "slopes_of_the_barrier": {"meV_per_%_of_biaxial_strain": {"(0 0 1)": {"r²SCAN": 71, "HSE06": 69, "PBEsol": 61}}, "meV_per_%_of_strain_under_uniaxial_stress": {"[1 0 0]": {"r²SCAN": 49, "HSE06": 49, "PBEsol": 45}}}, "classical_rates_with_an_assumed_prefactor_of_1e13_per_s": {"at_400_°C": {"log10_of_hops_per_s": {"r²SCAN": 0.5, "HSE06": 0.7, "PBEsol": 1.6}, "factor_at_1_GPa_of_pressure": {"r²SCAN": 0.78, "HSE06": 0.79, "PBEsol": 0.76}, "range_of_the_methods_in_decades": 1.1}}}, "agreement_of_the_methods": "Each of the defect's volumes and slopes has 3 methods. Of the 7 that aren't close to zero, they agree on every sign, and their range is a median 8% of the largest size.", "series_in_r²SCAN": {"hydrostatic_pressure": {"volume_change_%": [-1.5, 0.0, 1.5], "pressure_GPa": [3.49, 0.0, -3.19], "lowest_form": {"mean_distance_from_K_to_its_4_nearest_O_Å": [2.3, 2.316, 2.331]}, "saddle": {"mean_distance_from_K_to_its_4_nearest_O_Å": [2.301, 2.315, 2.329]}, "barrier_eV": [1.712, 1.666, 1.617]}, "biaxial_strain_on_(0 0 1)": {"strain_%": [-2.0, -1.0, 0.0, 1.0, 2.0], "stress_GPa": [-10.48, -5.03, 0.0, 4.53, 8.4], "volume_change_per_unit_strain": 1.4, "lowest_form": {"mean_distance_from_K_to_its_4_nearest_O_Å": [2.292, 2.304, 2.316, 2.329, 2.341]}, "saddle": {"mean_distance_from_K_to_its_4_nearest_O_Å": [2.295, 2.305, 2.315, 2.326, 2.34]}, "barrier_eV": [1.549, 1.602, 1.666, 1.744, 1.84]}, "uniaxial_stress_along_[1 0 0]": {"strain_%": [-1.0, 0.0, 1.0], "stress_GPa": [-3.38, 0.0, 3.15], "volume_change_per_unit_strain": 0.52, "lowest_form": {"mean_distance_from_K_to_its_4_nearest_O_Å": [2.311, 2.316, 2.321]}, "saddle": {"mean_distance_from_K_to_its_4_nearest_O_Å": [2.316, 2.315, 2.315]}, "barrier_eV": [1.616, 1.666, 1.715]}}, "run_times": ["r²SCAN relaxation and search for lower states of the perfect supercell, in the DFT code (144 atoms): 171 s on 16 vCPUs (AMD EPYC).", "r²SCAN relaxation and search for lower states, in the DFT code (145 atoms): 209 s on 16 vCPUs (Intel Xeon).", "r²SCAN relaxations and searches for lower states under strain of the perfect supercell, in the DFT code, 3 runs (144 atoms): 252 to 462 s each on 16 vCPUs (AMD EPYC).", "r²SCAN relaxations and searches for lower states under strain, in the DFT code (145 atoms): 1,418 s on 16 vCPUs (Intel Xeon).", "r²SCAN saddle search and search for lower states, in the DFT code (145 atoms): 626 s on 16 vCPUs (Intel Xeon).", "r²SCAN saddle searches and searches for lower states under strain, in the DFT code (145 atoms): 1,556 s on 16 vCPUs (Intel Xeon).", "HSE06 relaxation and search for lower states of the perfect supercell, in the DFT code (144 atoms): 43 s on one H200.", "HSE06 relaxation and search for lower states, in the DFT code (145 atoms): 37 s on one H200.", "HSE06 saddle search and search for lower states, in the DFT code (145 atoms): 42 s on one H200.", "PBEsol relaxation and search for lower states of the perfect supercell, in the DFT code (144 atoms): 105 s on 8 vCPUs (AMD EPYC).", "PBEsol relaxation and search for lower states, in the DFT code (145 atoms): 156 s on 8 vCPUs (AMD EPYC).", "PBEsol saddle search and search for lower states, in the DFT code (145 atoms): 425 s on 8 vCPUs (Intel Xeon)."]}